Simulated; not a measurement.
{"formula": "HfNi2Zn", "space_group": "Fm-3m", "property": "plasma frequency and Fermi velocity", "method": {"name": "r²SCAN", "program": "The DFT code and BoltzTraP2 26.3.1", "known_error": "In our tests on 28 metals, its plasma frequencies missed the measured ones by 13% in the median and were mostly too high, most of all in the magnets Fe and FeSn, at 1.7 and 2.6 times the measured."}, "notes": ["BoltzTraP2 interpolated the bands from 145 irreducible k-points. The sums over the Fermi surface are at 300 K, without spin–orbit coupling. The plasma frequency is Drude's, unscreened. All electrons are taken to have one mean free path λ, which isn't calculated. Correlations that make electrons heavier are left out."], "caution": "The crystal's structure or ground state is in some doubt; see the notes after the results.", "structure": {"cell": {"a": 6.009}, "sites": [["Hf", "4a", 0, 0, 0], ["Ni", "8c", 0.25, 0.25, 0.25], ["Zn", "4b", 0.5, 0.5, 0.5]], "relaxed_in": "r²SCAN", "starting_structure": "a calculated one from the Open Quantum Materials Database"}, "values": {"plasma_frequency_eV": 5.24, "rms_fermi_velocity_1e5_m_per_s": 4.98, "resistivity_times_mean_free_path_1e-16_ohm_m2": 9.19}, "ground_state": {"method": "r²SCAN", "program": "dft", "energy_above_hull_meV_per_atom": 18, "magnetic_order": "none"}, "notes_on_the_results": {"notes": ["On their own k-mesh, these sums have 0.57 states per eV and atom at the Fermi level.", "The remaining notes are on the crystal's structure and ground state.", "The crystal lies 18 meV per atom above another structure of this formula, one from OQMD in space group P6_3/mmc."]}, "run_times": {"this_property": ["r²SCAN single point with band energies, 3 runs (4 atoms, 9×9×9 k-mesh): from 5 s (bands at 56 k-points) to 13 s (bands at 320 k-points) on 4 vCPUs (AMD EPYC), summing to 25 s.", "BoltzTraP2, band interpolation and Boltzmann transport, 2 runs (4 atoms, 4 bands): 6 s (56 irreducible k-points) and 6 s (145 irreducible k-points) on 4 vCPUs (AMD EPYC).", "Together these used 2.5 vCPU-minutes."]}}